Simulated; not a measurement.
{"formula": "PbSe", "space_group": "Fm-3m", "property": "doping limits", "method": {"name": "r²SCAN+rVV10 supercells of the charged native defects, at one k-point, corrected for their size, and set against HSE06's band edges", "program": "VASP 6.6.1, with our DFT code for the band edges and the permittivity, and pydefect 0.10.1 for the correction", "known_error": "Where two crystals' limits differed by 0.75 eV or more, the one with the lower value had reached the higher measured carrier density in 26 of 26 p-type pairs, mostly against three oxides, and 36 of 47 n-type ones, and in wide gaps the limits can be too hopeful by 0.7 eV or more."}, "notes": ["A limit is the Fermi level at which the first of these native defects costs nothing, and says nothing of whether a dopant dissolves or is shallow.", "The remaining notes are on the crystal's structure and ground state.", "Without spin–orbit coupling, the gap in r²SCAN+rVV10 of a compound of Pb, Bi or Po can be far wider than the real one, as it is in PbTe and Bi₂Te₃.", "With spin–orbit coupling a gap in r²SCAN+rVV10 is usually too narrow, so it needn't be nearer the real one than the gap without."], "values": {"host_band_gap_eV": 0.72, "p_type_limit_above_valence_band_eV": -0.73, "n_type_limit_below_conduction_band_eV": -0.26, "growth_for_these_limits": "the best for each doping"}, "structure": {"cell": {"a": 6.14}, "sites": [["Pb", "4a", 0, 0, 0], ["Se", "4b", 0.5, 0.5, 0.5]], "relaxed_in": "r²SCAN+rVV10", "starting_structure": "a calculated one from the Materials Project"}, "ground_state": {"method": "r²SCAN+rVV10", "program": "our DFT code", "energy_above_hull_meV_per_atom": 0, "magnetic_order": "none"}, "notes_on_the_results": {"notes": ["The limits are from vacancies of Pb and Se; interstitial Pb and Se; the antisites Se on Pb and Pb on Se. Net charges are in brackets, with any spin. With its electrons paired, each is taken at its usual charges. Unpaired electrons are tried where one of those states has a level for them. A listed state needn't be the defect's stable one anywhere in the gap, and at a high charge may include carriers that the host traps beside it. The supercell has 54 atoms, and its images lie 13.0 Å apart. There, at one mean-value k-point, away from Γ, VASP relaxed 17 defect structures with PBEsol, and then, with r²SCAN+rVV10, each defect's best at each charge that it held. A relaxation stops, often at its first step in the second functional, once it is predicted to gain under 4 meV more in the first or 8 meV in the second, and that gain is counted. One that runs out of steps may have up to 50 meV left. The size correction (after Kumagai and Oba) uses a static permittivity of over 200.", "Aligned by the mean electrostatic potential, HSE06's valence-band top lies 0.11 eV below r²SCAN+rVV10's, and its conduction-band bottom 0.04 eV above r²SCAN+rVV10's, whose gap is 0.57 eV with the supercell's settings. Spin–orbit coupling is left out, and may narrow that gap by up to about 1 eV. The chemical potentials are bounded by the crystal's competing phases, calculated in our DFT code with r²SCAN+rVV10 at 0 K. Any lower form of its own formula is ignored.", "p-type limit: −0.73 eV, counted from the valence-band top into the gap, and so inside the band. Only with the Fermi level there would the Se vacancy (2+) and Se on Pb (2+) cost nothing. This is in the growth that favours p-type doping most, with chemical potentials, counted from the elements at 0 K, of −1.20 eV for Pb and −0.14 eV for Se.", "In that growth, with the Fermi level at the valence-band top, the formation energies, in the order in which the donors would pin it, are 1.46 eV for the Se vacancy (2+), 1.46 eV for Se on Pb (2+), 2.39 eV for interstitial Pb (2+), 1.46 eV for Se on Pb (+, spin 1/2) and 3.27 eV for interstitial Pb (+, spin 1/2). Around the Se vacancy (2+), its 6 nearest Pb (at first 3.07 Å away) move about 0.15 Å outwards.", "n-type limit: −0.26 eV, counted from the conduction-band bottom into the gap, and so inside the band. Only with the Fermi level there would the Pb vacancy (2−) cost nothing. By HSE06's edges that is too near the edge to tell whether n-type doping is hindered. This is in the growth that favours n-type doping most, with chemical potentials, counted from the elements at 0 K, of 0.00 eV for Pb and −1.34 eV for Se, in equilibrium with elemental Pb.", "In that growth, with the Fermi level at the conduction-band bottom, the formation energies, in the order in which the acceptors would pin it, are 0.51 eV for the Pb vacancy (2−), 1.27 eV for Pb on Se (2−) and 3.41 eV for interstitial Se (2−). Around the Pb vacancy (2−), its 6 nearest Se (at first 3.07 Å away) move about 0.05 Å outwards.", "Interstitial Pb (4+) and interstitial Pb (3+) are left out, since each doesn't hold that charge here, and takes electrons from the valence band or from distant atoms. The Se vacancy (2−), the Se vacancy (−), interstitial Se (−) and Pb on Se (−) are left out, since each doesn't hold that charge here, and gives electrons to the conduction band or to distant atoms. Whether a defect holds a charge was tested only in PBEsol or r²SCAN, so a state that is left out might be held with the Fermi level between r²SCAN's band edge and HSE06's. The p-type limit lies beyond r²SCAN's own band edge, so such a state could pin the Fermi level sooner. A hole or an electron in a wide orbital that is made of a band's own states is taken to move with that band's edge from r²SCAN to HSE06. The formation energies above include that change, which is 0.04 eV for interstitial Pb (+, spin 1/2), 0.22 eV for Se on Pb (2+) and 0.11 eV for Se on Pb (+, spin 1/2). Far inside a band, a charge state that wasn't calculated can form first. So may one that the defect doesn't hold at the band's edge. Such a limit can therefore be too hopeful, by up to about 1 eV.", "The remaining notes are on the crystal's structure and ground state.", "The crystal's relaxation began in space group Pnma with 8 atoms in the primitive cell, and ended within 0.03 Å of the higher symmetry of space group Fm-3m.", "An estimate puts this formula's other structure higher. It rests on a stored DFT result in our DFT code's r²SCAN+rVV10."]}, "run_times": {"this_property": ["Our DFT code, r²SCAN single point, 2 runs (2 atoms): 3 s (6×6×6 k-mesh) and 4 s (9×9×9 k-mesh) on 4 vCPUs (AMD EPYC).", "Our DFT code, r²SCAN single point with band energies, 3 runs (2 atoms, 7×7×7 k-mesh): from 3 s (bands at 73 k-points) to 4 s (bands at 4 k-points) on 4 vCPUs (AMD EPYC), summing to 10 s.", "Our DFT code, HSE06 single point (2 atoms, 6×6×6 k-mesh): 6 s on 16 vCPUs (AMD EPYC).", "Our DFT code, r²SCAN DFPT Γ-point phonons, permittivity and Born charges with their ground state (2 atoms, 9×9×9 k-mesh, further k-points of its own for the field's response): 20 s on 4 vCPUs (AMD EPYC).", "Our DFT code, r²SCAN DFPT Γ-point phonons with their ground state (2 atoms, 14×14×14 k-mesh): 7 s on 16 vCPUs (AMD EPYC).", "pydefect, finite-size charge corrections, 25 runs: 2 to 3 s each on 4 vCPUs, summing to 53 s.", "Its runs, timed or not, include those on the perfect crystal, and any on an element, but not those behind its hull of competing phases."]}}